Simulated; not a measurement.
{"formula": "SrPdP", "space_group": "Pmc2_1", "property": "Bader charges", "method": {"name": "r²SCAN, with Bader's analysis of the density", "program": "our DFT code", "known_error": "In our tests on over 100 crystals, our DFT code's and VASP's mean charges of an element differed by 0.01 e in the median, and by about 0.3 e at most, in perchlorates, where our DFT code's match a calculation with all the electrons."}, "notes": ["Sites are numbered by element in the order of the structure's list, and are given only where an element's atoms differ by 0.05 e or more.", "A Bader charge is not an oxidation state: in a salt it's usually smaller, and in an alloy it also counts how the atoms share the space.", "Our own script averages the atoms' charges, and gives any maximum of the density on a bond between two like atoms of a non-metal or metalloid to those atoms."], "caution": "The crystal's structure or ground state is in some doubt; see the notes after the results.", "values": {"mean_charges_e": {"Sr": 1.42, "Pd": -0.52, "P": -0.9}, "charges_of_unlike_sites_e": {"P1": -1.07, "P2": -0.74}, "mean_basin_volumes_Å3": {"Sr": 18.6, "Pd": 23.2, "P": 24.1}}, "structure": {"cell": {"a": 4.563, "b": 8.48, "c": 6.821}, "sites": [["Sr", "2a", 0, 0.0979, 0], ["Sr", "2a", 0, 0.3749, 0.4517], ["Pd", "2b", 0.5, 0.153, 0.6872], ["Pd", "2b", 0.5, 0.3447, 0.0849], ["P", "2b", 0.5, 0.1223, 0.3245], ["P", "2b", 0.5, 0.4176, 0.7604]], "relaxed_in": "r²SCAN", "starting_structure": "a calculated one from the Alexandria database"}, "ground_state": {"method": "r²SCAN", "program": "our DFT code", "energy_above_hull_meV_per_atom": 17, "magnetic_order": "none"}, "notes_on_the_results": {"notes": ["The remaining notes are on the crystal's structure and ground state.", "The crystal lies 17 meV per atom above another structure of this formula, one built by analogy with a form of SrPdAs, in space group P6_3/mmc.", "In r²SCAN, a gap as narrow as this crystal's is often half the real one, or less."]}, "run_times": {"this_property": ["Our DFT code, r²SCAN single point with Bader charges (12 atoms, 144 k-points): 17 s on 4 vCPUs (AMD EPYC)."]}}